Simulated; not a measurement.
{"formula": "Bi4SeS5", "space_group": "C2/m", "property": "surface energy and band edges", "of": {"face": "(0 0 1)", "termination": "half a plane of S, with S at 1.20 Å and Bi at 1.75 Å beneath it as cut"}, "method": {"name": "r²SCAN+rVV10 on a slab, with HSE06 for the band edges that are marked so", "program": "dft", "known_error": "In our tests on ten faces, ionisation energies were on average 0.4 eV off in HSE06 and 0.8 in r²SCAN, and up to 1.1 and 1.7 too low (MgO), and seven faces' affinities 0.3 and 0.4 eV off on average, and up to 0.9 and 1.2; the surface energy is untested."}, "notes": ["The cut leaves half of one plane on each side, and a face that ends in a whole plane can have very different values.", "The cut breaks 5.6 Bi–S (2.79 Å) bonds per nm², for the two new faces together.", "The slab is bare and stoichiometric. A learned potential (PET-OMat) chose its cut and starting positions, from which r²SCAN+rVV10 relaxed it, with its middle held. A reconstruction may have been missed.", "The remaining notes are on the crystal's structure and ground state.", "The ground state's two gaps alone don't show whether spin–orbit coupling has inverted the bands.", "Without spin–orbit coupling, the gap in r²SCAN+rVV10 of a compound of Pb, Bi or Po can be far wider than the real one, as it is in PbTe and Bi₂Te₃.", "With spin–orbit coupling a gap in r²SCAN+rVV10 is usually too narrow, unless the bands are inverted, so it needn't be nearer the real one than the gap without."], "caution": "Some of these results are doubtful; see the notes after them.", "values": {"surface_energy_J_per_m2": 0.29, "ionisation_energy_eV": 5.96, "electron_affinity_eV": 5.24, "ionisation_energy_hse06_eV": 6.19, "electron_affinity_hse06_eV": 5.2, "gap_at_face_eV": 0.72, "tensile_surface_stress_averaged_over_directions_N_per_m": 0.0, "outer_atoms_move_out_from_slab_middle_A": {"S": 0.09}}, "structure": {"cell": {"a": 17.618, "b": 4.066, "c": 8.15, "beta": 105.84}, "sites": [["Bi", "4i", 0.1827, 0, 0.1146], ["Bi", "4i", 0.4844, 0, 0.7229], ["Se", "2a", 0, 0, 0], ["S", "2c", 0, 0, 0.5], ["S", "4i", 0.3377, 0, 0.1353], ["S", "4i", 0.3327, 0, 0.6524]], "relaxed_in": "r²SCAN+rVV10", "starting_structure": "a calculated one from the Alexandria database", "slab": {"atoms": 60, "thickness_A": 23.5, "surface_cell": {"a": 8.13, "b": 9.04, "gamma": 77.0}}}, "ground_state": {"method": "r²SCAN+rVV10", "program": "dft", "energy_above_hull_meV_per_atom": 102, "magnetic_order": "none"}, "notes_on_the_results": {"notes": ["The values leave out spin–orbit coupling, which takes the crystal's gap from 0.72 to 0.24 eV, and can move both band edges. If it inverts the bands, the real face may have states that cross the gap."]}, "run_times": {"this_property": ["The learned potential PET-OMat, first guess at the structure, which DFT may not use (10 atoms): 11 s on 4 vCPUs (AMD EPYC).", "The learned potential PET-OMat, screening and relaxations of candidate slabs, 3 runs (at most 128 atoms): from 80 s (1 face) to 10 min (16 faces) on 16 vCPUs (AMD EPYC), summing to 13 min.", "r²SCAN+rVV10 relaxation in a fixed cell, 6 runs (cell with vacuum): from 51 s (40 atoms, 9 k-points, 8 steps) to 2.0 min (60 atoms, 6 k-points, 11 steps) on 16 vCPUs (AMD EPYC), summing to 8.6 min.", "r²SCAN+rVV10 single point, 12 runs: from 11 s (10 atoms, 144 k-points) to 81 s (80 atoms, 12 k-points, cell with vacuum) on 16 vCPUs (AMD EPYC), summing to 7.0 min.", "r²SCAN+rVV10 single point with band energies, 3 runs (cell with vacuum): from 81 s (60 atoms, 12 k-points, bands at 14 k-points) to 2.6 min (80 atoms, 12 k-points, bands at 17 k-points) on 16 vCPUs (AMD EPYC), summing to 5.7 min.", "r²SCAN+rVV10 single point with band energies, 2 runs (10 atoms, 80 k-points, bands at 1 k-point): 11 to 12 s each on 4 vCPUs (AMD EPYC).", "HSE06 single point with band energies (10 atoms, 80 k-points, bands at 7 k-points): 45 s on 16 vCPUs (Intel Xeon).", "HSE06 single point, 3 runs (4 k-points, cell with vacuum): from 86 s (40 atoms) to 4.2 min (60 atoms) on 16 vCPUs (AMD EPYC), summing to 7.1 min.", "Together these used 11 vCPU-hours.", "These runs were for 3 cuts of its faces together."]}}